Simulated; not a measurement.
{"formula": "Ce5CmP6", "space_group": "C2/m", "property": "band gap", "method": {"name": "HSE06, without phonons or spin–orbit coupling", "program": "dft", "known_error": "In our tests HSE06 closed several narrow gaps, of up to 0.3 eV, and an optical one of 0.75 eV. A zero can also be false where the real crystal has a lower symmetry."}, "notes": ["The run keeps the crystal's symmetry, so it could miss a gap that needs orbitals or charges to order.", "The remaining notes are on the crystal's structure and ground state.", "Nearly all the compounds of Cm from which the hull is built are copies of like elements' compounds, so a missing competing phase is likelier than usual.", "r²SCAN leaves the 4f electron of trivalent Ce at the Fermi level, which can make an insulator a metal. A partly filled 4f shell has several states in r²SCAN, and a calculation can end in one that is up to 0.1 eV per atom above the lowest.", "r²SCAN+rVV10 can give a metal moments that are too large, or that the real one lacks, and can choose the wrong order."], "caution": "The crystal's structure or ground state is in some doubt; see the notes after the results.", "structure": {"cell": {"a": 7.189, "b": 12.452, "c": 7.189, "beta": 109.47}, "sites": [["Ce", "2a", 0, 0, 0], ["Ce", "4g", 0, 0.3329, 0], ["Ce", "4h", 0, 0.1665, 0.5], ["Cm", "2d", 0, 0.5, 0.5], ["P", "4i", 0.252, 0, 0.7489], ["P", "8j", 0.2518, 0.1655, 0.2518]], "relaxed_in": "r²SCAN+rVV10", "starting_structure": "a guess, made by putting other elements into another crystal's structure, with its cell estimated from like compounds, by learned potentials and a fit to DFT's volumes"}, "values": {"band_gap_eV": 0.0}, "ground_state": {"method": "r²SCAN+rVV10", "program": "dft", "energy_above_hull_meV_per_atom": 2, "band_gap_eV": 0.0, "magnetic_order": "ferrimagnetic", "kind_of_order_is_decided_in_this_method": false}, "notes_on_the_results": {"notes": ["It isn't counted as a half-metal in HSE06: the minority spin has a gap of 0.08 eV, but the Fermi level lies at or beyond its upper edge.", "The remaining notes are on the crystal's structure and ground state.", "The magnetic order is undecided, since the lowest states are too close to rank with confidence."]}, "run_times": {"this_property": ["HSE06 single point with band energies (12 atoms, 63 k-points, bands at 12 k-points, spin-polarised): 21 min on 16 vCPUs (Intel Xeon).", "PBEsol+U single point, 3 runs (12 atoms, 8 k-points, spin-polarised): 87 s to 5.2 min each on 4 vCPUs (Intel Xeon), summing to 8.4 min.", "PBEsol+U search for the lowest filling of the orbitals (12 atoms, 8 k-points, spin-polarised, light settings): 8.1 min on 4 vCPUs (Intel Xeon).", "HSE06 single point with band energies, with its SCF unconverged, 2 runs (12 atoms, 63 k-points, bands at 12 k-points, spin-polarised): 3.0 to 3.1 min each on 32 vCPUs.", "Together these used 10 vCPU-hours."]}}